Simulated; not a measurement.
{"formula": "Sr2Pd5Au12", "space_group": "R-3m", "property": "orbital make-up of the electronic states", "method": {"name": "r²SCAN, with Löwdin's projections of the states", "program": "our DFT code", "known_error": "In our tests on 61 crystals, our DFT code and VASP agreed within 0.05 eV on a centre and 1 point on a share nine times in ten, but another choice of orbitals often changes a share by 10 to 60% of itself, and typically moves a centre by 0.1 eV, or by 0.3 for an early metal's d and 0.7 for a metal's p."}, "notes": ["Our DFT code projects the states on free atoms' orbitals, made orthogonal by Löwdin's method, and our own script averages over energy, so counts and shares are approximate.", "A shell's centre is the mean energy of the middle 80% of its filled states, over all its element's atoms, and its marks are the means around their 10% and 90% points. Its count includes its share of the bonds, so a formally empty shell has one too.", "Energies are from the Fermi level, and states are counted down to −12 eV. A shell may have gaps between its marks, so its centre is a mean and needn't be a level. Weight in a distant band can pull a mark far out, and the centre too.", "Densities of states are of both spins, and are converged to about 5%, except beside narrow peaks and in dips. Those at the Fermi level are averaged over about 0.1 eV, so beside a steep edge they take in its tail.", "The empty d shell of Sr is projected on for the shares, and not for the counts.", "The d shell of Sr is wide enough to take in part of the neighbours' states, so its weight at the Fermi level can be too high.", "These states are calculated without spin–orbit coupling, which would split Au 5d."], "caution": "Some of these results are doubtful; see the notes after them.", "structure": {"cell": {"a": 9.517, "c": 13.848}, "sites": [["Sr", "6c", 0, 0, 0.3331], ["Pd", "6c", 0, 0, 0.0992], ["Pd", "9d", 0.5, 0, 0.5], ["Au", "18f", 0.2999, 0, 0], ["Au", "18h", 0.1655, 0.8345, 0.1806]], "relaxed_in": "r²SCAN", "starting_structure": "a calculated one from the Alexandria database"}, "values": {"filled_shells": {"Pd 4d": {"electrons_per_atom": 9.5, "centre_eV": -2.22, "lower_mark_eV": -4.9, "upper_mark_eV": -0.8}, "Au 5d": {"electrons_per_atom": 9.8, "centre_eV": -4.27, "lower_mark_eV": -5.9, "upper_mark_eV": -2.2}}, "states_at_the_fermi_level_per_eV_per_atom": 0.31, "mean_states_per_eV_per_atom_in_ranges_from_the_fermi_level": {"−1.5 to 0 eV": 0.86, "−0.3 to 0 eV": 0.35, "0 to 0.3 eV": 0.3, "0 to 1.5 eV": 0.3}, "shares_at_the_fermi_level_percent": {"Pd 4d": 32, "Au 5d": 16, "Sr 4d": 7, "the rest": 45}, "states_at_the_fermi_level_per_eV_per_atom_of_its_element": {"Sr 4d": 0.2, "Pd 4d": 0.37, "Au 5d": 0.077}}, "ground_state": {"method": "r²SCAN", "program": "our DFT code", "energy_above_hull_meV_per_atom": 10, "magnetic_order": "none"}, "notes_on_the_results": {"notes": ["Within 1.5 eV of the Fermi level the density of states, per eV and atom and averaged over about 0.1 eV, is highest (1.44) at the lower end of that range. Within 1.5 eV of the Fermi level it is lowest (0.24) at +0.90 eV.", "The rest of the states lies in shells that aren't named, such as most elements' outer s, or in no orbital, as between the atoms. At the Fermi level it is so large that the named shells are a poor description. Most metals' empty p shells aren't projected on, so their neighbours' counts and shares take in part of that weight."]}, "run_times": {"this_property": ["Our DFT code, r²SCAN single point with density of states, 2 runs (19 atoms, 5×5×5 k-mesh, 10×10×10 k-mesh for the density of states): 84 s to 1.9 min each on 16 vCPUs (Intel Xeon).", "Of these, the runs added for the analysis of the shells (methods run: r²SCAN) used 22 vCPU-minutes.", "Of these, the runs added for the analysis of the Fermi level (methods run: r²SCAN) used 31 vCPU-minutes.", "A calculation may also rest on runs that weren't added for it."]}}